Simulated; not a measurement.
{"title": "In dissolved in IrSi", "series": ["Guests in IrSi, between the sites", "Guests in IrSi, on the Ir site", "Guests in IrSi, on the Si site", "In in silicides, between the sites", "In in silicides, on a metal's site", "In in silicides, on a non-metal's site"], "method": "Plane-wave PAW DFT in our DFT code, in a neutral periodic cell of the ideal crystal, of fixed size, at 0 K, with no zero-point energy or spin–orbit coupling. The learned potential PET-OMat-S 1.0 proposed starting structures, and gives none of the values. r²SCAN relaxed them with quicker settings: a 2×2×2 k-mesh, a smearing of 0.2 eV, coarser grids, larger cores for a host's late metals, and plane waves that fade out around 390 eV. r²SCAN's energies are single points at those structures, on a 6×6×5 mesh (interpolated from a coarser one) with that cutoff at 570 eV and a search for lower electronic and magnetic states, and are extrapolated from a smearing of 0.1 eV to none. PBEsol, RPBE and optB86b-vdW gave single points on the coarse mesh, with spin only where r²SCAN has moments and with those structures stretched to each one's own lattice, and take r²SCAN's correction for the mesh.", "definitions": "A solution energy is that of putting one guest atom in the crystal, and is positive where that costs energy. The guest comes from body-centred tetragonal In. A removed host atom goes to a reservoir at either of two limits. Each is where the host meets that pure element (face-centred cubic Ir; diamond-cubic Si) or, if that comes first, where the other element's vacancies cost nothing. Each method has its own limits, which are named as in r²SCAN. These are outer bounds, which ignore antisites, the host's other compounds and any that the guest would form. A relaxation volume is by how much the defect would swell the crystal at a fixed shape (which the bulk modulus also assumes), from the cell's pressure. The strain energy is roughly what that swelling would take off the solution energy, and hasn't been taken off. A route's highest saddle includes the making of any vacancy, and so is its activation energy in equilibrium, along its easiest direction. Routes and sites that aren't listed aren't compared, and may be lower.", "known_errors": "These solution energies haven't been checked against measurements. Interstitials' barriers in compounds haven't been checked against measurements. In compounds, activation energies were on average 51% off the measured ones, and 9 of 10 were too high. That misses our mark for the values. In tests, a final mesh 1.6 times as dense moved 9 solution energies by 0.03 eV on average (0.9% of their size, and 0.06 eV at most). Cells of twice the size moved 15 solution energies by 0.05 eV on average (1.4% of their size, and 0.19 eV at most). VASP in our DFT code's place moved 9 solution energies by 0.01 eV on average (0.3% of their size, and 0.03 eV at most).", "doubts": ["Some of these results are doubtful; see the notes after them."], "host": {"name": "IrSi", "structure": "MnP type", "space_group": "Pnma (62)", "r²SCAN lattice constants, Å": [5.54, 3.259, 6.265], "r²SCAN bulk modulus, GPa": 242, "supercell": "96 sites, at least 11.61 Å from their images", "formation energy, eV per atom": {"r²SCAN": -0.73, "PBEsol": -0.73, "RPBE": -0.66, "optB86b-vdW": -0.65}, "r²SCAN mean Bader charges, e": {"Ir": -1.32, "Si": 1.32}, "r²SCAN chemical potentials, in eV from the pure elements'": {"Ir-rich": {"Ir": 0.0, "Si": -1.46}, "Si-rich": {"Ir": -1.46, "Si": 0.0}}}, "sites": {"on the Ir site": {"solution energy, eV": {"against pure Ir": {"r²SCAN": 1.81, "PBEsol": 1.93, "RPBE": 1.88, "optB86b-vdW": 1.72}, "Ir-rich": {"r²SCAN": 1.81, "PBEsol": 1.93, "RPBE": 1.88, "optB86b-vdW": 1.72}, "Si-rich": {"r²SCAN": 0.34, "PBEsol": 0.47, "RPBE": 0.55, "optB86b-vdW": 0.42}}, "agreement": "r²SCAN, PBEsol, RPBE and optB86b-vdW put its value against pure Ir from 1.72 to 1.93 eV, a spread of 12% of r²SCAN's value.", "in r²SCAN": {"guest's nearest atoms' distances, Å": {"Si": [2.61, 2.67, 2.68, 2.71, 2.71, 2.96], "Ir": [2.72, 2.77, 2.85, 2.85, 3.26, 3.26]}, "guest's Bader charge, e": 0.73, "guest's Bader volume, Å³": 14.6, "guest's moment, μB": 0.0, "relaxation volume, Å³": 9.5, "those distances in the perfect crystal, Å": {"Si": [2.4, 2.4, 2.44, 2.46, 2.56, 2.56], "Ir": [2.83, 2.83, 3.04, 3.04]}, "guest's distance from the site, Å": 0.19, "largest move of a host atom, Å": 0.33, "strain energy of the fixed cell, eV": 0.05, "atoms around the guest (x y z from it, Å)": "Si -1.96 0.00 -1.72; Si 1.87 -1.76 -0.73; Si 1.87 1.76 -0.73; Si -1.10 1.78 1.72; Si -1.10 -1.78 1.72; Ir 2.62 0.00 0.73; Ir -2.66 0.00 0.76; Ir -0.01 -1.60 -2.36; Ir -0.01 1.60 -2.36; Si 1.21 0.00 2.70; Ir 0.00 -3.26 0.19; Ir 0.00 3.26 0.19"}}, "on the Si site": {"solution energy, eV": {"against pure Si": {"r²SCAN": 1.89, "PBEsol": 2.02, "RPBE": 2.03, "optB86b-vdW": 1.9}, "Ir-rich": {"r²SCAN": 0.43, "PBEsol": 0.56, "RPBE": 0.7, "optB86b-vdW": 0.6}, "Si-rich": {"r²SCAN": 1.89, "PBEsol": 2.02, "RPBE": 2.03, "optB86b-vdW": 1.9}}, "agreement": "r²SCAN, PBEsol, RPBE and optB86b-vdW put its value against pure Si from 1.89 to 2.03 eV, a spread of 7% of r²SCAN's value.", "in r²SCAN": {"guest's nearest atoms' distances, Å": {"Ir": [2.63, 2.63, 2.66, 2.67, 2.67, 2.73], "Si": [2.79, 2.79, 3.3, 3.3, 3.38]}, "guest's Bader charge, e": 0.82, "guest's Bader volume, Å³": 14.1, "guest's moment, μB": 0.0, "relaxation volume, Å³": 8.4, "those distances in the perfect crystal, Å": {"Ir": [2.4, 2.4, 2.44, 2.46, 2.56, 2.56], "Si": [2.71, 2.71]}, "guest's distance from the site, Å": 0.18, "largest move of a host atom, Å": 0.33, "strain energy of the fixed cell, eV": 0.04, "atoms around the guest (x y z from it, Å)": "Ir -1.11 -1.93 1.40; Ir -1.11 1.93 1.40; Ir 1.81 0.00 -1.95; Ir 1.76 -1.85 0.76; Ir 1.76 1.86 0.76; Ir -1.07 0.00 -2.52; Si -2.06 -1.63 -0.94; Si -2.06 1.63 -0.94; Si -0.01 -3.29 -0.21; Si -0.01 3.29 -0.21; Si 2.66 0.00 2.09; Si -2.71 0.00 2.09"}}, "added, as an interstitial": {"solution energy, eV": {"r²SCAN": 2.78, "PBEsol": 3.04, "RPBE": 2.79, "optB86b-vdW": 2.74}, "agreement": "r²SCAN, PBEsol, RPBE and optB86b-vdW put it from 2.74 to 3.04 eV, a spread of 11% of r²SCAN's value.", "in r²SCAN": {"form": "The guest is on a site of Ir, 0.2 Å from its centre. An atom of Ir (2.6 Å from the guest) lies off the sites, 2.25 Å from an atom of Si.", "guest's nearest atoms' distances, Å": {"Si": [2.64, 2.68, 2.68, 2.92, 2.92, 3.01], "Ir": [2.65, 2.8, 2.85, 2.86, 2.89, 3.42, 3.42]}, "guest's Bader charge, e": 0.88, "guest's Bader volume, Å³": 14.4, "guest's moment, μB": 0.0, "relaxation volume, Å³": 27.0, "atoms around the guest (x y z from it, Å)": "Si -1.97 0.00 1.75; Ir -0.97 0.00 -2.46; Si 1.90 -1.74 0.74; Si 1.90 1.74 0.74; Ir 2.71 0.00 -0.71; Ir 0.02 -1.62 2.35; Ir 0.03 1.63 2.35; Ir -2.83 0.00 -0.57; Si -1.01 2.13 -1.73; Si -1.01 -2.13 -1.73; Si 1.34 0.00 -2.69; Ir 0.07 -3.42 -0.15; Ir 0.07 3.42 -0.15", "strain energy of the fixed cell, eV": 0.4}}}, "compared": {"Ir-rich": {"lowest of these sites": {"r²SCAN": "Si site", "PBEsol": "Si site", "RPBE": "Si site", "optB86b-vdW": "Si site"}, "each route's highest saddle over the guest on its lowest site, eV": {"as an interstitial": {"r²SCAN": 4.59, "PBEsol": 4.44, "RPBE": 4.12, "optB86b-vdW": 4.3}, "by Si vacancies": {"PBEsol": 3.36, "RPBE": 2.87, "optB86b-vdW": 3.22}}, "lowest of these routes": {"r²SCAN": "by Si vacancies", "PBEsol": "by Si vacancies", "RPBE": "by Si vacancies", "optB86b-vdW": "by Si vacancies"}}, "Si-rich": {"lowest of these sites": {"r²SCAN": "Ir site", "PBEsol": "Ir site", "RPBE": "Ir site", "optB86b-vdW": "Ir site"}, "each route's highest saddle over the guest on its lowest site, eV": {"as an interstitial": {"r²SCAN": 4.68, "PBEsol": 4.53, "RPBE": 4.27, "optB86b-vdW": 4.48}, "by Si vacancies": {"r²SCAN": 6.11, "PBEsol": 6.36, "RPBE": 5.67, "optB86b-vdW": 5.99}}, "lowest of these routes": {"r²SCAN": "as an interstitial", "PBEsol": "as an interstitial", "RPBE": "as an interstitial", "optB86b-vdW": "as an interstitial"}}}, "notes_on_the_results": {"doubts": ["The route by Si vacancies has doubts, which its own record lists."]}, "run_times": ["r²SCAN relaxation of the perfect supercell, in our DFT code (96 atoms): 40 s on 16 vCPUs (AMD EPYC).", "r²SCAN single points at the full cutoff, on the fine mesh with a search for lower electronic states, and on the coarse mesh, in our DFT code, 7 runs (96 to 97 atoms): 28 to 44 s each on one H100.", "single points in PBEsol, RPBE, optB86b-vdW, in our DFT code, 4 runs (96 to 97 atoms): 12 to 21 s each on one H100.", "relaxations of a reference crystal or molecule in each functional, in our DFT code, 8 runs (1 to 8 atoms): 8 to 105 s each on 8 vCPUs (AMD EPYC, AMD EPYC 9755, Intel Xeon 6975P-C).", "a search for single sites' forms with the learned potential PET-OMat-S 1.0, which only proposes structures, 2 runs (96 atoms): 53 to 61 s each on 4 vCPUs (AMD EPYC).", "r²SCAN relaxations of one site, in our DFT code, 2 runs (96 atoms): 41 to 45 s each on 8 vCPUs (AMD EPYC 9755).", "a search for forms and paths with the learned potential PET-OMat-S 1.0, which only proposes structures, 2 runs (97 atoms): 958 to 2,605 s each on 8 vCPUs (AMD EPYC, Intel Xeon).", "a stretch of the search for the lowest path, which is many r²SCAN relaxations and elastic bands, in our DFT code (97 atoms): 350 s on one H100."]}